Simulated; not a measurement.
{"formula": "CaAgF5", "space_group": "P-1", "property": "band gap", "method": {"name": "HSE06, without phonons or spin–orbit coupling, but for the values that name the coupling", "program": "dft", "known_error": "In our one test on a compound with trivalent Cu, Ag or Au, the mixed-valent AgO, HSE06's gap was a few tenths of an eV narrower than the measured one, though it often overstates other metals' gaps between d levels."}, "notes": ["If this gap lies between the filled and the empty d levels of Ag, excitations within that shell can absorb light far below it.", "HSE06's band edges were sought on its k-mesh, at points where the ground state's bands lie at or near their edges, and where its own levels pointed to a narrower gap. So a place that symmetry doesn't fix is usually taken from those bands, and is only rough.", "Coordinates of k are in the reciprocal axes of the conventional cell."], "structure": {"cell": {"a": 4.184, "b": 5.984, "c": 8.585, "alpha": 97.78, "beta": 97.35, "gamma": 107.8}, "sites": [["Ag", "1a", 0, 0, 0], ["Ag", "1b", 0, 0, 0.5], ["Ca", "2i", 0.0056, 0.4837, 0.2456], ["F", "2i", 0.1113, 0.7233, 0.0453], ["F", "2i", 0.1647, 0.3356, 0.4871], ["F", "2i", 0.1852, 0.9522, 0.8087], ["F", "2i", 0.2801, 0.8955, 0.3644], ["F", "2i", 0.4609, 0.4089, 0.1917]], "relaxed_in": "r²SCAN", "starting_structure": "a calculated one from the Alexandria database"}, "values": {"band_gap_eV": 2.96, "gap_type": "indirect", "valence_top_at": "zone-boundary point k = (0.5, 0, −0.5)", "conduction_bottom_at": "near k = (0.19, −0.08, 0.45)", "least_direct_gap_eV": 3.0, "least_direct_gap_at": "near k = (−0.29, 0.1, 0.3)", "band_gap_with_spin_orbit_eV": 2.96}, "ground_state": {"method": "r²SCAN", "program": "dft", "energy_above_hull_meV_per_atom": 60, "band_gap_eV": 1.45, "magnetic_order": "none"}, "notes_on_the_results": {"notes": ["Spin–orbit coupling doesn't change the gap in r²SCAN on this structure, and so is taken not to change HSE06's.", "In hindsight, the test on AgO probably shows no error of HSE06's."]}, "run_times": {"this_property": ["HSE06 single point with band energies (14 atoms, 96 k-points, bands at 6 k-points): 30 s on 16 vCPUs (AMD EPYC).", "r²SCAN+SOC single point with band energies (14 atoms, 56 k-points, with a search for the band edges over many further k-points): 16 s on 16 vCPUs (AMD EPYC).", "Together these used 12 vCPU-minutes.", "Of these, the runs added for a study of the band edges with spin–orbit coupling (methods run: r²SCAN+SOC) used 4.3 vCPU-minutes.", "A calculation may also rest on runs that weren't added for it."]}}